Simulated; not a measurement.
{"formula": "Al2SbAs", "space_group": "P-4m2", "property": "Seebeck coefficient against doping and temperature", "of": {"carriers": "holes"}, "method": {"name": "Boltzmann equation at a constant relaxation time, on r²SCAN's bands with spin–orbit coupling and without rVV10", "program": "The DFT code and BoltzTraP2 26.3.1", "known_error": "In our tests on 18 doped crystals with gaps under 1 eV in r²SCAN, it missed 76 measured coefficients by 24 μV/K in the median, and nine in ten by under 100."}, "notes": ["BoltzTraP2 interpolated the bands from 190 k-points that symmetry leaves distinct, and misses further points near the edges by about 1 meV.", "Each mass is that of one parabolic band with as many holes and the same conductivity or Seebeck coefficient.", "The values without an axis are for grains of all orientations side by side.", "While one sign of carrier conducts, the coefficient depends on how the relaxation time changes with energy, and not on its length. The second set of values has scattering in proportion to the density of states, which in doped crystals missed measurements by more, nearly always falling short, and sometimes had the wrong sign.", "Doping only moves the Fermi level in the static crystal's bands, which is crude at 10²¹ per cm³. Phonon drag and polarons are left out, and whether the crystal can be so doped or so heated isn't calculated.", "The remaining notes are on the crystal's structure and ground state.", "Without spin–orbit coupling, a narrow gap in r²SCAN+rVV10 of a compound of Sb, Te, Hg or Tl can be too wide as well as too narrow.", "With spin–orbit coupling a gap in r²SCAN+rVV10 is usually too narrow, so it needn't be nearer the real one than the gap without."], "caution": "Some of these results are doubtful; see the notes after them.", "values": {"net_doping_per_cm3": [1e+18, 1e+19, 1e+20, 1e+21], "seebeck_coefficient_microvolt_per_K": {"300 K": [374, 204, 105, 37], "600 K": [534, 343, 184, 77], "900 K": [598, 427, 247, 115]}, "seebeck_coefficient_with_scattering_by_density_of_states_microvolt_per_K": {"300 K": [268, 100, 41, 9], "600 K": [402, 215, 87, 22], "900 K": [410, 296, 135, 39]}, "seebeck_coefficient_by_axis_microvolt_per_K": {"a": {"300 K": [367, 198, 104, 38], "600 K": [530, 340, 184, 79], "900 K": [597, 427, 248, 120]}, "c": {"300 K": [397, 224, 107, 35], "600 K": [545, 352, 184, 70], "900 K": [598, 427, 242, 102]}}, "conductivity_over_relaxation_time_1e18_per_ohm_m_s": {"300 K": [0.072, 0.65, 5.4, 46], "600 K": [0.057, 0.56, 5.2, 45], "900 K": [0.053, 0.52, 5.0, 44]}, "conductivity_over_relaxation_time_by_axis_1e18_per_ohm_m_s": {"a": {"300 K": [0.083, 0.73, 5.7, 50], "600 K": [0.063, 0.62, 5.6, 49], "900 K": [0.058, 0.56, 5.4, 48]}, "c": {"300 K": [0.05, 0.48, 4.6, 38], "600 K": [0.046, 0.46, 4.4, 37], "900 K": [0.044, 0.43, 4.2, 35]}}, "undoped_seebeck_coefficient_microvolt_per_K": {"600 K": -243, "900 K": -152}, "undoped_seebeck_coefficient_with_scattering_by_density_of_states_microvolt_per_K": {"600 K": -597, "900 K": -427}, "undoped_seebeck_coefficient_by_axis_microvolt_per_K": {"a": {"600 K": -245, "900 K": -155}, "c": {"600 K": -238, "900 K": -144}}, "undoped_conductivity_over_relaxation_time_1e18_per_ohm_m_s": {"600 K": 0.00036, "900 K": 0.014}, "undoped_conductivity_over_relaxation_time_by_axis_1e18_per_ohm_m_s": {"a": {"600 K": 0.0004, "900 K": 0.016}, "c": {"600 K": 0.00029, "900 K": 0.012}}, "undoped_carriers_of_each_sign_per_cm3": {"600 K": 2200000000000000.0, "900 K": 9.7e+16}, "fermi_level_below_the_valence_band_top_eV": {"300 K": [-0.04, 0.03, 0.14, 0.4], "600 K": [-0.16, -0.04, 0.11, 0.38], "900 K": [-0.32, -0.14, 0.06, 0.36]}, "conductivity_mass_in_electron_masses": {"300 K": [0.39, 0.43, 0.53, 0.62], "600 K": [0.49, 0.5, 0.54, 0.63], "900 K": [0.54, 0.54, 0.56, 0.64]}, "seebeck_mass_in_electron_masses": {"300 K": [0.39, 0.46, 0.82, 1.2], "600 K": [0.69, 0.72, 0.9, 1.3], "900 K": [0.91, 0.93, 1.0, 1.4]}, "highest_power_factor_over_relaxation_time_1e10_W_per_m_K2_s": {"300 K": 6.8, "600 K": 26, "900 K": 58}, "doping_at_that_power_factor_per_cm3": {"300 K": 3e+20, "600 K": 1e+21, "900 K": 1e+21}, "seebeck_coefficient_at_that_power_factor_microvolt_per_K": {"300 K": 67, "600 K": 77, "900 K": 115}, "with_a_coefficient_of_at_least_100_microvolt_per_K": {"highest_power_factor_over_relaxation_time_1e10_W_per_m_K2_s": {"300 K": 6.1, "600 K": 24}, "doping_at_that_power_factor_per_cm3": {"300 K": 1e+20, "600 K": 5e+20}, "seebeck_coefficient_at_that_power_factor_microvolt_per_K": {"300 K": 101, "600 K": 100}}, "gap_of_these_bands_eV": 0.9}, "structure": {"cell": {"a": 4.177, "c": 5.92}, "sites": [["Al", "2g", 0, 0.5, 0.2692], ["Sb", "1a", 0, 0, 0], ["As", "1c", 0.5, 0.5, 0.5]], "relaxed_in": "r²SCAN+rVV10", "starting_structure": "an ordered model of a disordered alloy, made by putting other elements into a structure from the Materials Project or the Crystallography Open Database and relaxing it with the learned potential PET-OMat"}, "ground_state": {"method": "r²SCAN+rVV10", "program": "dft", "energy_above_hull_meV_per_atom": 37, "magnetic_order": "none"}, "notes_on_the_results": {"notes": ["The undoped crystal's own electrons and holes change the coefficient by 10 μV/K or more up to 10¹⁸ per cm³ at 900 K, and the second set's often at heavier doping and lower temperature too. Those values hang on the gap, and on giving electrons and holes the same relaxation time. r²SCAN usually makes a gap too narrow. HSE06 gives these bands a gap of 1.14 eV.", "The bands have a gap of 0.90 eV, against a gap of 1.08 eV without spin–orbit coupling.", "Within 0.3 eV of their top, the valence bands have maxima at Γ (one valley) and at Γ (one valley, 0.12 eV lower).", "The undoped values hang on the gap, and the coefficient above all on the assumption that electrons and holes have the same relaxation time. At 600 and 900 K they hold only for a perfect crystal, since a real one's defects can outnumber so few carriers. At 300 K the gap is too wide for the sums to give them.", "The highest power factor is sought among the dopings of 10¹⁷ to 10²¹ per cm³ that give the coefficient the carriers' own sign, and leave the Fermi level within 0.5 eV of the gap. At 600 and 900 K it is still rising at one of those limits. At 300 and 600 K its coefficient is under 100 μV/K in size, so the carriers' own conduction of heat would leave a poor thermoelectric."]}, "run_times": {"this_property": ["r²SCAN single point, 2 runs (4 atoms): 5 s (96 k-points) and 9 s (392 k-points) on 4 vCPUs (AMD EPYC).", "r²SCAN single point with band energies, 2 runs (4 atoms, 96 k-points): 5 s (bands at 78 k-points) and 5 s (bands at 14 k-points) on 4 vCPUs (AMD EPYC).", "r²SCAN+SOC single point with band energies, 3 runs (4 atoms, 96 k-points): from 9 s (bands at 9 k-points) to 17 s (bands at 59 k-points) on 4 vCPUs (AMD EPYC), summing to 42 s.", "r²SCAN+SOC single point with band energies (4 atoms, 96 k-points, bands at 100 k-points): 11 s on 16 vCPUs (AMD EPYC).", "BoltzTraP2, band interpolation and Boltzmann transport (4 atoms, 14 bands, 190 irreducible k-points): 18 s on 4 vCPUs (AMD EPYC).", "BoltzTraP2, band interpolation and search for valleys (4 atoms, 14 bands, 190 irreducible k-points): 12 s on 4 vCPUs (AMD EPYC).", "Together these used 9.3 vCPU-minutes."]}}